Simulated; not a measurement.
{"property": "formation energy and charge levels of a defect in a 2D semiconductor or insulator", "host": "monolayer PdS₂ (pentagonal)", "formula": "PdS2", "defect": "an adatom of Pd", "symbol": "Pd_ad", "series": ["Adatoms on monolayer PdS₂, with what is put in changing", "Monolayers with Pd as an adatom, with the host changing"], "method": "Plane-wave PAW DFT in our DFT code, on a free-standing monolayer that repeats only in its plane, with no symmetry and no vibrations. r²SCAN+rVV10 made 114 rough relaxations in a cell of 48 sites at one k-point, from different sites, remade bonds, random moves and net spins, and from the lowest neutral shapes among 120 relaxations in the learned potential PET-MAD and in another. r²SCAN+rVV10 relaxed the lowest few at each charge in the main cell of 72 sites at Γ, and HSE06, which has no dispersion here, relaxed the lowest few of those, and each charge's shape at the next. r²SCAN+rVV10 also tried HSE06's lowest. rev-vdW-DF2 relaxed only r²SCAN+rVV10's lowest, or failing that HSE06's. Each of these three functionals has its own lattice, which is held. Forces were brought under 0.025 eV/Å. The charges from −2 to +2 were tried. The screened hybrid is a single point on HSE06's structure. It is r²SCAN with a share of exact exchange that follows the sheet's calculated screening, from 7% at short range to 100% at long range. Spin–orbit coupling is only in the values that name it, which are single points with any moment along the normal. Each listed charge's lowest state in the main cell was tested by our DFT code's search for lower electronic states. A charged cell is corrected to a lone defect by our own form of the dielectric-slab correction (after Komsa and others, Phys. Rev. X 4, 031044), with r²SCAN+rVV10's static polarisabilities and the far atoms' potentials.", "lab_check_and_known_error": "This kind missed its lab check for levels, sites and ionisation energies, and passed it for the type of doping. The levels were measured by tunnelling in Mo and W dichalcogenides on substrates, while these sheets are free, and are themselves uncertain by 0.1 to 0.35 eV. With spin–orbit shifts added, HSE06's one-electron levels missed 21 measured depths by 0.30 eV on average (14% of the gap, against a mark of 10%), mostly by being shallower, and ordered 87% of clearly different pairs rightly. Its charge transition levels missed 12 by 0.29 eV (15%), the screened hybrid's by 0.27 (14%), and both ordered only 55% rightly. HSE06 had the measured type of doping in 24 of 26 cases, and the site, shape or spin in 10 of 14, some of them measured on thicker crystals, and two hosts' ionisation energies missed by 3% on average. Before doubtful measurements were set aside those were 25 of 29, 10 of 15 and, for three hosts, 6%. No formation energy was checked against a measurement. In r²SCAN+rVV10, and mostly in Mo and W dichalcogenides, a cell about twice as large moved formation energies and levels by 0.02 eV on average (under 1% of the mean energy or gap), though a shallow carrier's can move by 0.2. In that functional VASP repeated 49 formation energies to 0.02 eV on average (0.7% of their mean size), and 99 levels to under 0.01 eV (0.3% of the gap). In 59 cases from across this kind, a search with three times the starts found an HSE06 state that was over 0.1 eV lower (4% of a typical gap) at 10 of 195 charges, by up to 0.85 eV, though at none in a Mo or W dichalcogenide.", "definitions": "A defect counts as named while its guests stay near their sites and no other atom leaves its own by most of a bond. Other defects of the same atoms, such as swaps, weren't searched in full. Charge transition levels are thermodynamic, between the lowest shapes and spins found at each charge, and include the weakly screened energy of charging a sheet in vacuum. Of the band gaps, only the screened hybrid's and G₀W₀'s have that energy too, so a level just beyond another method's edge (a negative depth) can be inside a free sheet's gap. The screened hybrid's depths can be a few tenths of an eV too large, as its gap is mostly wider than G₀W₀'s and lacks spin–orbit coupling. A substrate or a dielectric would narrow the gap, and make donors and acceptors shallower. A carrier spreads over the cell if its mean weight on the outer half of the atoms is over 60% of that on all. A charge that is only such a carrier isn't counted, and a method that doesn't hold a charge has no value for its levels. A defect that is positive at mid-gap acts as a donor, and one that is negative as an acceptor, while a neutral one may still be a deep trap. There two charges are given where a level lies within 0.1 eV, and a neutral defect's spread carrier counts as given up. The screening length is 2π times the in-plane polarisability. One-electron levels are Kohn–Sham eigenvalues above that method's valence band, aligned by the far atoms with no charge correction. They're among the ten bands on either side of the last filled one, less those that spread over the cell. Without spin or spin–orbit coupling each holds two electrons. HSE06's solid reservoirs have r²SCAN+rVV10's cells, which are scaled to its own minimum unless they hold layers, chains or molecules. In a limit that is rich in one of the host's elements, the monolayer sets the other's, and no further compound is considered. A method in which the monolayer is unstable against its elements has no such limits. Heights count from the bent sheet, and nearest atoms are in Å from the defect's middle, with z along the normal. Moments are Hirshfeld's. A small v is a vacancy.", "notes": ["HSE06 suits metals poorly, so its formation energies that rest on metallic Pd are less sure, though the levels don't rest on that. In HSE06, r²SCAN+rVV10 and rev-vdW-DF2 that metal has a cohesion of about 3.0, 4.4 and 4.0 eV an atom.", "Pd_ad(-1) is counted, in r²SCAN+rVV10 and the runs that start from it, with another shape. There: One S lies 0.97 Å outwards and 0.50 Å sideways from a site of S, with 3 Pd at 2.24, 2.37 and 2.41 Å. One S lies 0.97 Å outwards and 0.49 Å sideways from a site of S, with 3 Pd at 2.24, 2.38 and 2.40 Å. One Pd lies 0.62 Å inwards and 0.85 Å sideways from a site of S, with 4 S at 2.24 (×2), 2.71 and 2.87 Å and 4 Pd at 2.75, 2.78, 2.86 and 2.94 Å. Those two sites are 2.10 Å apart. The sheet bends by 0.7 Å across the cell.", "In HSE06 the level to the charge +2 lies well inside the valence band, and isn't listed.", "In HSE06 the level to the charge -2 lies well inside the conduction band, and isn't listed.", "In HSE06 the charge -1 is stable over less than 0.15 eV, which is within the method's error."], "host_values": {"lattice_constants_Å": {"HSE06": [5.427, 5.524], "r²SCAN+rVV10": [5.407, 5.526], "rev-vdW-DF2": [5.435, 5.551]}, "bonds_in_HSE06_Å": {"S–S": [2.08], "Pd–S": [2.31, 2.32]}, "band_gap_eV": {"HSE06": 2.19, "screened hybrid": 2.76, "r²SCAN+rVV10": 1.44, "rev-vdW-DF2": 1.3, "r²SCAN+rVV10 with spin–orbit coupling": 1.41, "G₀W₀ from r²SCAN, on HSE06's structure": 2.49}, "valence_band_from_the_vacuum_eV": {"HSE06": -6.2, "screened hybrid": -6.53, "r²SCAN+rVV10": -5.75, "rev-vdW-DF2": -5.78, "r²SCAN+rVV10 with spin–orbit coupling": -5.75}, "static_screening_length_in_r²SCAN+rVV10_Å": 24.8, "formation_energy_eV_per_formula_unit": {"HSE06": -1.29, "r²SCAN+rVV10": -0.65, "rev-vdW-DF2": -0.58}}, "states": [{"charge": 1, "method": "HSE06", "net_spin_μB": 1, "structure": "One Pd lies 1.12 Å beyond the sheet's outer plane of atoms, in a hollow, with 3 S at 2.41 and 2.62 (×2) Å and 2 Pd at 2.73 and 2.85 Å. The sheet bends by 0.3 Å across the cell.", "largest_moments_μB": ["Pd 0.57", "S 0.11", "S 0.10"], "Bader_charges_e": ["Pd +0.35"], "charge_correction_eV": 0.77, "nearest_atoms": ["Pd 0.00 0.00 1.55", "S -1.57 -1.47 0.47", "S 2.07 1.14 0.46", "S -0.56 -0.34 -0.99", "Pd 1.65 -1.00 -0.39", "Pd -1.10 1.85 -0.31", "S 1.08 2.47 -0.81"]}, {"charge": 0, "method": "HSE06", "net_spin_μB": 0, "structure": "One Pd lies 1.06 Å beyond the sheet's outer plane of atoms, in line with a site of S on the sheet's far side along the normal, with 2 S at 2.19 and 2.22 Å and 2 Pd at 2.87 and 2.97 Å. Of the host's atoms, these have drawn apart: S–S from 2.08 to 2.84 Å. The sheet bends by 0.4 Å across the cell.", "Bader_charges_e": ["Pd +0.26"], "nearest_atoms": ["Pd 0.00 0.00 1.97", "S -1.55 -1.50 1.62", "S -0.04 0.02 -0.25", "Pd 2.15 -0.58 0.15", "Pd -0.59 2.22 0.08", "S -2.72 1.59 0.85", "S 2.69 1.60 0.66"]}, {"charge": -1, "method": "HSE06", "net_spin_μB": 1, "structure": "One S lies 0.88 Å outwards and 0.57 Å sideways from a site of S, with 3 Pd at 2.25, 2.33 and 2.35 Å. From it, that site's other neighbours are 1 S at 3.33 Å. One Pd lies 0.99 Å beyond the sheet's outer plane of atoms, in line with a site of S on the sheet's far side along the normal, with 2 S at 2.25 and 2.36 Å and 2 Pd at 2.83 and 2.87 Å. The sheet bends by 0.4 Å across the cell.", "largest_moments_μB": ["Pd 0.50", "S 0.22", "S 0.19"], "Bader_charges_e": ["S -0.40", "Pd +0.18"], "charge_correction_eV": 0.73, "nearest_atoms": ["S -0.78 -0.81 1.80", "Pd 0.78 0.81 1.74", "S 0.87 0.79 -0.61", "Pd -2.48 0.07 0.46", "Pd 0.11 -2.66 0.68", "Pd 3.00 0.18 0.09", "Pd 0.30 2.96 -0.09", "S -2.03 -3.37 1.13", "S 2.21 -1.97 -0.18", "S -1.77 2.29 0.80", "S -3.00 -2.07 -0.19", "S 3.53 2.37 0.54"], "next_states_found": [{"higher_by_eV": {"HSE06": 0.01}, "net_spin_μB": 1, "structure": "One S lies 0.96 Å outwards and 0.53 Å sideways from a site of S, with 3 Pd at 2.23 and 2.38 (×2) Å. One S lies 0.94 Å outwards and 0.51 Å sideways from a site of S, with 3 Pd at 2.23 and 2.38 (×2) Å. One Pd lies 0.61 Å inwards and 0.83 Å sideways from a site of S, with 4 S at 2.23 (×2) and 2.82 (×2) Å and 4 Pd at 2.80 (×2) and 2.91 (×2) Å. Those two sites are 2.09 Å apart. The sheet bends by 0.7 Å across the cell."}]}], "lowest_neutral_shapes_of_the_search": [{"method": "r²SCAN+rVV10, roughly, in the small cell", "above_the_lowest_eV": 0.0, "net_spin_μB": 0, "structure": "One Pd lies 0.90 Å beyond the sheet's outer plane of atoms, in line with a site of S on the sheet's far side along the normal, with 2 S at 2.19 and 2.25 Å and 2 Pd at 2.77 and 2.87 Å. Of the host's atoms, these have drawn apart: S–S from 2.10 to 2.93 Å. The sheet bends by 0.3 Å across the cell."}, {"method": "r²SCAN+rVV10, roughly, in the small cell", "above_the_lowest_eV": 0.26, "net_spin_μB": 0, "structure": "One Pd lies 1.66 Å beyond the sheet's outer plane of atoms, bridging two atoms, with 2 S at 2.27 and 2.30 Å and 2 Pd at 2.97 and 3.21 Å."}, {"method": "r²SCAN+rVV10, roughly, in the small cell", "above_the_lowest_eV": 0.36, "net_spin_μB": 0, "structure": "One S lies 0.95 Å outwards and 0.53 Å sideways from a site of S, with 3 Pd at 2.22, 2.34 and 2.37 Å. One S lies 0.93 Å outwards and 0.51 Å sideways from a site of S, with 3 Pd at 2.22, 2.34 and 2.37 Å. One Pd lies 0.64 Å inwards and 0.82 Å sideways from a site of S, with 4 S at 2.22 (×2), 2.83 and 2.87 Å and 4 Pd at 2.76 (×2), 2.88 and 2.91 Å. Those two sites are 2.10 Å apart. The sheet bends by 0.6 Å across the cell."}], "run_times": ["r²SCAN+rVV10 single point in our DFT code (48 atoms): 17 s on 4 vCPUs (AMD EPYC).", "r²SCAN+rVV10 rough relaxations of the search, up to eight in turn, in our DFT code, 21 runs (49 atoms): 86 to 2,183 s each on 4 vCPUs (AMD EPYC, Intel Xeon).", "relaxations with a learned potential, and not DFT (49 atoms): 14 s on one shared H100.", "relaxations with the learned potential PET-MAD, and not DFT (49 atoms): 195 s on 16 vCPUs (AMD EPYC).", "r²SCAN+rVV10 single point in our DFT code, 7 runs (72 to 73 atoms): 18 to 44 s each on 16 vCPUs (AMD EPYC, Intel Xeon).", "r²SCAN+rVV10 relaxation in our DFT code, 16 runs (73 atoms): 30 to 331 s each on 16 vCPUs (AMD EPYC, AMD EPYC 9755, Intel Xeon).", "HSE06 single point in our DFT code (72 atoms): 10 s on one H200.", "HSE06 relaxation in our DFT code, 11 runs (73 atoms): 10 to 17 s each on one H200.", "HSE06 relaxation in our DFT code (73 atoms): 17 s on one H100.", "HSE06 relaxation in our DFT code, 3 runs (73 atoms): 252 to 539 s each on 16 vCPUs (AMD EPYC, AMD EPYC 9755, Intel Xeon).", "HSE06 search for a lower electronic state in our DFT code, 4 runs (73 atoms): 20 to 53 s each on one H200.", "r²SCAN+rVV10 search for a lower electronic state in our DFT code, 6 runs (73 atoms): 90 to 316 s each on 16 vCPUs (AMD EPYC, Intel Xeon).", "screened hybrid single point in our DFT code (72 atoms): 20 s on one H100.", "screened hybrid single point with a search for a lower electronic state in our DFT code, 4 runs (73 atoms): 26 to 49 s each on one H200.", "rev-vdW-DF2 single point in our DFT code (72 atoms): 16 s on 16 vCPUs (AMD EPYC).", "rev-vdW-DF2 relaxation with a search for a lower electronic state in our DFT code, 5 runs (73 atoms): 33 to 314 s each on 16 vCPUs (AMD EPYC, Intel Xeon).", "r²SCAN+rVV10 spin–orbit single point in our DFT code (72 atoms): 13 s on one H100.", "r²SCAN+rVV10 spin–orbit single point with a search for a lower electronic state in our DFT code, 4 runs (73 atoms): 11 to 18 s each on one H200.", "HSE06 search for a lower electronic state in our DFT code, 2 runs (73 atoms): 691 to 768 s each on 16 vCPUs (AMD EPYC).", "screened hybrid single point with a search for a lower electronic state in our DFT code (73 atoms): 402 s on 32 vCPUs (AMD EPYC).", "r²SCAN+rVV10 spin–orbit single point with a search for a lower electronic state in our DFT code (73 atoms): 105 s on 32 vCPUs (AMD EPYC)."]}